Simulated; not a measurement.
{"formula": "Ti3Fe5B2", "space_group": "P4/mbm", "property": "orbital make-up of the electronic states", "method": {"name": "r²SCAN, with Löwdin's projections of the states", "program": "our DFT code", "known_error": "In our tests on 61 crystals, our DFT code and VASP agreed within 0.05 eV on a centre and 1 point on a share nine times in ten, but another choice of orbitals often changes a share by 10 to 60% of itself, and typically moves a centre by 0.1 eV, or by 0.3 for an early metal's d and 0.7 for a metal's p."}, "notes": ["Our DFT code projects the states on free atoms' orbitals, made orthogonal by Löwdin's method, and our own script averages over energy, so counts and shares are approximate.", "A shell's centre is the mean energy of the middle 80% of its filled states, over all its element's atoms, and its marks are the means around their 10% and 90% points. Its count includes its share of the bonds, so a formally empty shell has one too.", "Energies are from the Fermi level, and states are counted down to −12 eV, or −17 for Ti 3d and B 2p. A shell may have gaps between its marks, so its centre is a mean and needn't be a level. Weight in a distant band can pull a mark far out, and the centre too.", "Densities of states are of both spins, and are converged to about 5%, except beside narrow peaks and in dips. Those at the Fermi level are averaged over about 0.1 eV, so beside a steep edge they take in its tail.", "The rest of the states lies in shells that aren't named, such as most elements' outer s, or in no orbital, as between the atoms. Most metals' empty p shells aren't projected on, so their neighbours' counts and shares take in part of that weight.", "The remaining notes are on the crystal's structure and ground state.", "r²SCAN puts the magnetic metals Cr, Fe and Co too low in energy beside many of their compounds, so one that has been made can seem unstable, most of all where that element is among its competing phases.", "r²SCAN can give a metal moments that are too large, or that the real one lacks, and can choose the wrong order."], "caution": "The crystal's structure or ground state is in some doubt; see the notes after the results.", "values": {"filled_shells": {"Ti 3d": {"electrons_per_atom": 2.9, "centre_eV": -2.16, "lower_mark_eV": -4.4, "upper_mark_eV": -0.7}, "Fe 3d": {"electrons_per_atom": 6.9, "centre_eV": -2.21, "lower_mark_eV": -4.3, "upper_mark_eV": -0.7}, "B 2p": {"electrons_per_atom": 2.8, "centre_eV": -4.14, "lower_mark_eV": -6.1, "upper_mark_eV": -1.5}}, "states_at_the_fermi_level_per_eV_per_atom": 0.49, "mean_states_per_eV_per_atom_in_ranges_from_the_fermi_level": {"−1.5 to 0 eV": 0.98, "−0.3 to 0 eV": 0.62, "0 to 0.3 eV": 0.63, "0 to 1.5 eV": 0.76}, "shares_at_the_fermi_level_percent": {"Fe 3d": 76, "Ti 3d": 14, "B 2p": 3, "the rest": 7}, "states_at_the_fermi_level_per_eV_per_atom_of_its_element": {"Ti 3d": 0.24, "Fe 3d": 0.76, "B 2p": 0.07}}, "structure": {"cell": {"a": 8.541, "c": 2.986}, "sites": [["Ti", "2a", 0, 0, 0], ["Ti", "4g", 0.1748, 0.6748, 0], ["Fe", "2c", 0, 0.5, 0.5], ["Fe", "8j", 0.0684, 0.2197, 0.5], ["B", "4g", 0.3789, 0.8789, 0]], "relaxed_in": "r²SCAN", "starting_structure": "a guess, made by putting other elements into another crystal's structure, and relaxing or resizing it with learned potentials"}, "ground_state": {"method": "r²SCAN", "program": "our DFT code", "energy_above_hull_meV_per_atom": 169, "magnetic_order": "ferrimagnetic", "kind_of_order_is_decided_in_this_method": false}, "notes_on_the_results": {"notes": ["Within 1.5 eV of the Fermi level the density of states, per eV and atom and averaged over about 0.1 eV, is highest (1.55) at the lower end of that range. Within 1.5 eV of the Fermi level it is lowest (0.41) at +0.55 eV.", "The remaining notes are on the crystal's structure and ground state.", "The magnetic order is undecided, since the lowest states are too close to rank with confidence."]}, "run_times": {"this_property": ["Our DFT code, r²SCAN single point with density of states (20 atoms, 192 k-points, 1,408-point k-mesh for the density of states, spin-polarised): 1.8 min on 16 vCPUs (AMD EPYC)."]}}